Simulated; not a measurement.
{"formula": "NbSe2", "space_group": "P6_3/mmc", "property": "band gap", "method": {"name": "HSE06, without phonons or spin–orbit coupling", "program": "dft", "known_error": "In our tests HSE06 left no gap in two magnets that are measured to have one of about 1 eV or more."}, "notes": ["The calculation keeps the crystal's symmetry, so it could miss a gap that needs orbitals or charges to order, or atoms to pair.", "Spin–orbit coupling, which is left out, can open a gap in a partly filled 4d or 5d shell.", "An atomic sphere holds only a third to three quarters of a 4d or 5d ion's spin.", "The remaining notes are on the crystal's structure and ground state.", "r²SCAN+rVV10 can give a metal moments that are too large, or that the real one lacks, and can choose the wrong order."], "caution": "The crystal's structure or ground state is in some doubt; see the notes after the results.", "values": {"band_gap_eV": 0.0, "sizes_of_the_largest_moments_within_atomic_spheres_μB": {"Nb": 0.61}}, "measured": ["Measured: band gap 0 eV (a metal, no gap)."], "structure": {"cell": {"a": 3.476, "c": 12.816}, "sites": [["Nb", "2b", 0, 1, 0.25], ["Se", "4f", "-1/3", "1/3", 0.1201]], "relaxed_in": "r²SCAN+rVV10", "starting_structure": "a calculated one from the Alexandria database"}, "ground_state": {"method": "r²SCAN+rVV10", "program": "dft", "energy_above_hull_meV_per_atom": 0, "band_gap_eV": 0.0, "magnetic_order": "ferromagnetic", "kind_of_order_is_decided_in_this_method": false}, "notes_on_the_results": {"notes": ["It isn't counted as a half-metal in HSE06: the minority spin has a gap of 0.47 eV, but the Fermi level lies at or beyond its upper edge.", "The remaining notes are on the crystal's structure and ground state.", "The magnetic order is undecided, since the lowest states are too close to rank with confidence."]}, "run_times": {"this_property": ["HSE06 single point with band energies, 2 runs (6 atoms, 128 k-points, bands at 5 k-points, spin-polarised): 55 to 63 s each on 16 vCPUs (AMD EPYC).", "PBEsol+U single point, 4 runs (6 atoms, 30 k-points, spin-polarised): 6 to 9 s each on 4 vCPUs (AMD EPYC), summing to 30 s.", "PBEsol+U search for the lowest filling of the orbitals (6 atoms, 30 k-points, spin-polarised, light settings): 28 s on 4 vCPUs (AMD EPYC).", "Together these used 35 vCPU-minutes."]}}